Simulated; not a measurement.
{"formula": "Cr3B4", "space_group": "Immm", "property": "relaxed structure and ground state", "method": {"name": "SCAN", "program": "VASP 6.6.1", "in_general": "The crystal is relaxed with density functional theory in VASP, a plane-wave PAW code, using SCAN, a meta-GGA functional, with spin. DFT starts from a learned potential's guess (PET-MAD or PET-OMat) where that lies near the starting structure, and from the starting structure too where the guess goes far. A few collinear magnetic orders are tried wherever a moment survives, and the relaxation keeps the starting symmetry unless such an order lowers it. All this is at 0 K, for perfectly ordered crystals, without zero-point energy, spin–orbit coupling, a Hubbard U or long-range dispersion forces. VASP gives the energies, forces and stresses, and our own optimiser moves the atoms and the cell, with the stress corrected for the finite cutoff."}, "structure": {"cell": {"a": 2.903, "b": 3.076, "c": 12.812}, "sites": [["Cr", "2a", 0, 0, 0], ["Cr", "4j", 0.5, 0, 0.1854], ["B", "4i", 0, 0, 0.4337], ["B", "4j", 0.5, 0, 0.3593]], "relaxed_in": "SCAN", "starting_structure": "a measured one from the Crystallography Open Database", "before_relaxation": {"space_group": "Immm", "cell": {"a": 2.952, "b": 2.986, "c": 13.02}, "sites": [["Cr", "2a", 0, 0, 0], ["Cr", "4j", 0.5, 0, 0.1861], ["B", "4i", 0, 0, 0.4351], ["B", "4j", 0.5, 0, 0.3607]]}}, "values": {"volume_Å3_per_atom": 8.17, "density_g_per_cm3": 5.78, "formation_energy_eV_per_atom": -0.347, "band_gap_eV": 0.0, "magnetic_order": "antiferromagnetic", "net_spin_moment_μB_per_formula_unit": 0.0, "largest_atomic_spin_moment_μB": 1.54}, "measured": ["Measured at an unlisted temperature: a = 2.952 Å, b = 2.986 Å and c = 13.020 Å (Acta Chemica Scandinavica, 1961; COD 1511725). The relaxed volume is 0.3% smaller. In the measured cell, the relaxed fractional coordinates put every atom within 0.02 Å of its measured place."], "notes_on_the_results": {"notes": ["Relaxed Cr₃B₄: space group Immm, 7 atoms in the primitive cell, 8.17 Å³ per atom, 5.78 g/cm³", "Neighbours: Cr1 has 12 B (8 at 2.28 and 4 at 2.37 Å) and 8 Cr (4 at 2.78, 2 at 2.90 and 2 at 3.08 Å). Cr2 has 7 B (2 at 2.17, 4 at 2.19 and 1 at 2.23 Å) and 10 Cr at 2.69 to 3.08 Å. B1 has 3 B (1 at 1.70 and 2 at 1.74 Å) and 6 Cr (2 at 2.17 and 4 at 2.28 Å). B2 has 2 B at 1.74 Å (113° apart) and 7 Cr (4 at 2.19, 1 at 2.23 and 2 at 2.37 Å).", "Formation energy: −0.347 eV per atom, from antiferromagnetic bcc Cr (space group Im-3m) and α-rhombohedral B (space group R-3m).", "Magnetism: antiferromagnetic, with no net moment. Spins are opposed in half of the Cr2–Cr2 pairs at 2.69 Å and in half of the Cr1–Cr2 pairs at 2.78 Å. The moments within atomic spheres, whose radii are about 0.4 of each atom's shortest bond and so grow with it, are Cr1 ±1.43, Cr2 ±1.54, B1 ±0.04, B2 ±0.05 μB.", "This is the lowest state found from 25 collinear starts. On one structure close to the final one, rougher runs with fewer k-points give the states these energies in meV per Cr, by the share of pairs that are opposed: this order (half of Cr2–Cr2 at 2.69 Å, half of Cr1–Cr2 at 2.78 Å and none of Cr1–Cr1 at 3.08 Å), −66; half of Cr2–Cr2 at 2.69 Å, half of Cr1–Cr2 at 2.78 Å and all of Cr1–Cr1 at 3.08 Å, −26; all of Cr2–Cr2 at 2.69 Å, all of Cr1–Cr2 at 2.78 Å and none of Cr1–Cr1 at 3.08 Å, −8.7; parallel (0.5 to 1.8 μB on Cr), 0. With each relaxed and with the full k-points, this state lies 33 meV per Cr below parallel spins. The list leaves out further states, from −2.1 up.", "This order strains the crystal by up to 0.5% and shifts atoms by up to 0.01 Å, which is averaged out in the structure above.", "Band gap (SCAN): none, so it is a metal. The density of states at the Fermi level, averaged over about 0.1 eV, is 0.39 per eV per atom."]}, "run_times": {"this_calculation": ["VASP, SCAN single point, 21 runs (light settings): from 2.0 min (7 atoms, 80 k-points, spin-polarised) to 1.9 h (14 atoms, 216 k-points, spin-polarised) on 4 vCPUs, summing to 5.4 h.", "VASP, SCAN single point, 15 runs (spin-polarised): from 4.4 min (7 atoms, 800 k-points) to 78 min (14 atoms, 240 k-points, light settings) on 16 vCPUs, summing to 3.1 h.", "The learned potential PET-OMat, finite-difference Hessian to precondition DFT's relaxation, 9 runs: from 8 s to 13 s (both of those: 14 atoms) on 4 vCPUs, summing to 95 s.", "VASP, SCAN relaxation, 7 runs: from 5.0 min (7 atoms, 384 k-points, 4 steps) to 2.0 h (14 atoms, 200 k-points, spin-polarised, 11 steps) on 16 vCPUs, summing to 3.8 h.", "VASP, SCAN relaxation, 2 runs (14 atoms, spin-polarised): 20 min (450 k-points, 4 steps) and 80 min (192 k-points, 7 steps) on 32 vCPUs.", "VASP, SCAN single point with band energies (14 atoms, 450 k-points, bands at 282 k-points, spin-polarised): 37 min on 16 vCPUs (AMD EPYC).", "Together these used 195 vCPU-hours."]}}